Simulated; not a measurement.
{"material": "amorphous ScTaO₄ on monolayer MoS₂", "family": "amorphous insulators on monolayer channels", "design": {"channel": "MoS2", "host": "Ta", "guest": "Sc", "share": 0.5, "nitrogen": 0}, "what": "one periodic stack of amorphous ScTaO₄ and monolayer MoS₂, with two interfaces", "formula": "Mo12Sc19Ta19H8O80S24", "method": "A stack is periodic, with one perfect trigonal prismatic sheet of 12 formula units between the two faces of a film of the insulator. The film was melted and quenched alone by the learned potential PET-MAD, with every mass set to 25 u, and four hydrogens on each face, which extra anions balance (two H₂O in an oxide). Restraints kept it within 21 Å, the anions apart, and each hydrogen on an anion near its face. That potential, with D3's dispersion, laid the sheet on the film and set the stack's height. Then r²SCAN+rVV10 relaxed its atoms for up to about eight steps at Γ, and r²SCAN at one other k-point lined up the sheet and the film's middle by the potentials at their atoms. The insulator's edges are medians over 6 cells of the glass alone, which PET-MAD quenched and r²SCAN relaxed. They are from PBE0 with 1/ε∞ of exact exchange, in one snapshot of PET-MAD's zero-point and 300 K vibrations. The sheet is cut from the 2H crystal, as r²SCAN+rVV10 relaxes that. Its edges are the free sheet's in HSE06, each moved as spin–orbit coupling moves r²SCAN's. The code is our DFT code, but for the crystal, the spin–orbit shifts and the glass's ε∞, which are VASP's.", "check_against_measurements": {"summary": "This method failed its check, against 20 barriers for holes by photoemission on MoS₂ and WS₂ of one or more layers. A change of insulator was 1.31 eV off (root mean square), where 0.5 was allowed and predicting no change gives 1.28. The values were 1.0 eV off, and the worst, one each of TiO₂ and ZnO, 2.5 eV. Three changes of channel on silica were 0.95 eV off, against 0.57. Six conduction edges by internal photoemission were from 0.4 eV too low to 1.4 eV too high. These figures are from before hydrogen was tethered to the anions in the melt. The channel's gap, which the barrier for electrons subtracts, is unchecked, as are the density, the permittivity and the bonds.", "properties": {}}, "caveats": ["The barriers rest on the dipoles of the film's faces, which the potential and the assumed amount of hydrogen set, and the standard errors leave that out. The potential feels no long-range field, and nothing keeps a film unpolarised. So a stack's barriers are for the film's middle, between faces whose own can differ by 2 eV. An insulator that is grown on a sheet may meet it quite differently, and its screening of the sheet's gap isn't included.", "A stack has a gap if r²SCAN gives it over 0.3 eV at its one k-point. The others are averaged in, and the mean is unsound if they are the majority.", "By our own rule, a cell is partly crystallised if its cations' strongest Bragg peak is over half a perfect crystal's. Glassy ones have 0.15 to 0.4 of it, and some lie between.", "The hybrid's gaps of these glasses can miss those of real films by about 2 eV either way. Silica's is 9.9 eV against a measured 8.9 (Afanas'ev and Stesmans, 2000).", "The quick quench leaves defects in some films, such as molecules of water, or silicon with under four anions."], "this_stack": {"electron_barrier_ev": 1.521, "hole_barrier_ev": 2.139, "r2scan_gap_at_one_k_point_ev": 2.087}, "mean_of_all_stacks": {"electron_barrier_ev": 1.672, "hole_barrier_ev": 1.987, "percent_with_a_gap": 100.0}, "partly_crystallised": false, "strongest_bragg_peak_of_the_cations": 0.317, "closest_pair_across_without_hydrogen": {"atoms": "S–O", "angstrom": 2.98}, "hydrogens_on_no_anion": 0, "quench_ps": 14.4, "structure_from_learned_potential": {"lattice_angstrom": [[11.0, 0.0, 0.0], [-5.5, 9.526, 0.0], [0.0, 0.0, 22.452]], "sites_fractional": [["Mo", 0.1748, 0.66, 0.0747], ["S", 0.8418, 0.3259, 0.0055], ["S", 0.8433, 0.3276, 0.1436], ["Mo", 0.3417, 0.9937, 0.0743], ["S", 0.009, 0.6612, 0.0056], ["S", 0.0081, 0.6603, 0.1442], ["Mo", 0.1756, 0.1605, 0.074], ["S", 0.8454, 0.8295, 0.0053], ["S", 0.8418, 0.8275, 0.1436], ["Mo", 0.3423, 0.4943, 0.073], ["S", 0.0094, 0.161, 0.0049], ["S", 0.0097, 0.1618, 0.1435], ["Mo", 0.5086, 0.8271, 0.0743], ["S", 0.1741, 0.4939, 0.0045], ["S", 0.1765, 0.4933, 0.143], ["Mo", 0.5073, 0.3259, 0.0732], ["S", 0.1752, 0.9931, 0.0052], ["S", 0.1759, 0.9949, 0.1439], ["Mo", 0.6761, 0.6634, 0.0731], ["S", 0.3426, 0.3266, 0.0043], ["S", 0.3421, 0.3286, 0.1425], ["Mo", 0.843, 0.9944, 0.0745], ["S", 0.5092, 0.6626, 0.0041], ["S", 0.5086, 0.6605, 0.143], ["Mo", 0.6756, 0.1603, 0.0745], ["S", 0.3413, 0.8266, 0.0052], ["S", 0.342, 0.8275, 0.1438], ["Mo", 0.8431, 0.494, 0.074], ["S", 0.5089, 0.1594, 0.0046], ["S", 0.5088, 0.1617, 0.1433], ["Mo", 0.0092, 0.8275, 0.075], ["S", 0.6764, 0.4942, 0.0045], ["S", 0.673, 0.4953, 0.1401], ["Mo", 0.0092, 0.3271, 0.0741], ["S", 0.6757, 0.9938, 0.0054], ["S", 0.6756, 0.994, 0.1437], ["O", 0.6487, 0.1379, 0.4304], ["O", 0.7812, 0.1513, 0.5382], ["Ta", 0.3947, 0.1396, 0.6645], ["O", 0.3433, 0.1487, 0.4893], ["O", 0.7474, 0.4029, 0.369], ["Sc", 0.606, 0.9654, 0.4894], ["O", 0.2517, 0.3591, 0.7656], ["Ta", 0.638, 0.4381, 0.4302], ["Sc", 0.7829, 0.7818, 0.4773], ["O", 0.8709, 0.4769, 0.6068], ["O", 0.0659, 0.3885, 0.5803], ["Ta", 0.3953, 0.0666, 0.4218], ["O", 0.9901, 0.7215, 0.3397], ["O", 0.3127, 0.6, 0.8143], ["Ta", 0.0256, 0.473, 0.6449], ["O", 0.1733, 0.3593, 0.334], ["Ta", 0.6289, 0.7575, 0.3411], ["O", 0.3277, 0.9668, 0.8704], ["O", 0.089, 0.0234, 0.8517], ["O", 0.2022, 0.4773, 0.6841], ["O", 0.1466, 0.8117, 0.7904], ["O", 0.2758, 0.1769, 0.6146], ["O", 0.5325, 0.5176, 0.8802], ["Ta", 0.8359, 0.7426, 0.6874], ["O", 0.0746, 0.0985, 0.412], ["O", 0.0135, 0.3166, 0.4747], ["O", 0.8914, 0.2849, 0.6836], ["Ta", 0.2357, 0.0169, 0.8174], ["Sc", 0.0309, 0.1736, 0.8428], ["O", 0.3198, 0.4499, 0.5277], ["O", 0.6642, 0.9165, 0.2955], ["O", 0.7971, 0.6726, 0.5555], ["O", 0.085, 0.6176, 0.4998], ["O", 0.6769, 0.1686, 0.2754], ["O", 0.7088, 0.0185, 0.7658], ["Sc", 0.9935, 0.6939, 0.5632], ["O", 0.656, 0.0038, 0.6612], ["O", 0.9568, 0.1185, 0.6232], ["O", 0.4754, 0.4598, 0.6067], ["O", 0.384, 0.2227, 0.8251], ["O", 0.6192, 0.7673, 0.7811], ["O", 0.1535, 0.1961, 0.5265], ["Sc", 0.0981, 0.7186, 0.4159], ["O", 0.771, 0.4335, 0.4847], ["O", 0.1507, 0.8828, 0.5428], ["Sc", 0.9918, 0.8969, 0.3617], ["O", 0.0101, 0.0498, 0.2989], ["O", 0.7819, 0.878, 0.6819], ["O", 0.2181, 0.3189, 0.883], ["O", 0.4855, 0.2756, 0.3939], ["O", 0.4306, 0.6377, 0.3276], ["O", 0.5272, 0.5125, 0.7681], ["Sc", 0.6215, 0.3874, 0.7335], ["O", 0.3248, 0.6741, 0.5474], ["Sc", 0.1955, 0.8135, 0.6999], ["O", 0.4249, 0.3059, 0.7052], ["O", 0.9849, 0.1126, 0.7547], ["O", 0.8535, 0.6673, 0.8808], ["Ta", 0.03, 0.183, 0.3523], ["O", 0.3378, 0.9475, 0.6402], ["Sc", 0.6779, 0.4663, 0.5779], ["Ta", 0.1809, 0.5068, 0.5024], ["O", 0.4941, 0.6864, 0.6616], ["Ta", 0.6817, 0.6363, 0.8278], ["O", 0.8796, 0.428, 0.8761], ["O", 0.1276, 0.646, 0.8718], ["O", 0.861, 0.7399, 0.7679], ["O", 0.7498, 0.4607, 0.2621], ["O", 0.8028, 0.863, 0.3878], ["Ta", 0.1594, 0.4781, 0.77], ["Ta", 0.6908, 0.9319, 0.8447], ["O", 0.7114, 0.5489, 0.672], ["O", 0.5362, 0.4173, 0.5036], ["O", 0.2588, 0.7448, 0.3672], ["O", 0.8412, 0.0897, 0.8782], ["O", 0.973, 0.8042, 0.452], ["O", 0.3956, 0.8304, 0.7418], ["O", 0.4361, 0.2999, 0.2668], ["Ta", 0.5627, 0.8441, 0.7134], ["O", 0.7368, 0.4915, 0.8036], ["O", 0.9067, 0.9898, 0.5087], ["O", 0.4775, 0.0601, 0.3428], ["O", 0.2081, 0.9626, 0.4009], ["Sc", 0.961, 0.6209, 0.8194], ["Sc", 0.9367, 0.5353, 0.3098], ["O", 0.6163, 0.7874, 0.5138], ["Ta", 0.8629, 0.0995, 0.6976], ["Sc", 0.3225, 0.7921, 0.8376], ["O", 0.6982, 0.6799, 0.2862], ["O", 0.0171, 0.5036, 0.3869], ["O", 0.0161, 0.3451, 0.8154], ["Sc", 0.4801, 0.6386, 0.5669], ["O", 0.1132, 0.5485, 0.2778], ["O", 0.01, 0.7973, 0.657], ["O", 0.3945, 0.9259, 0.4682], ["Sc", 0.8539, 0.3352, 0.4331], ["Ta", 0.3563, 0.2957, 0.5471], ["O", 0.0513, 0.5643, 0.7357], ["O", 0.5318, 0.2476, 0.5897], ["O", 0.2581, 0.5385, 0.4288], ["Ta", 0.2327, 0.5732, 0.3425], ["Ta", 0.646, 0.0458, 0.3508], ["O", 0.5807, 0.8825, 0.4], ["Sc", 0.1147, 0.0058, 0.4872], ["Sc", 0.5789, 0.2824, 0.3046], ["Sc", 0.6516, 0.1493, 0.6062], ["O", 0.8531, 0.1798, 0.3637], ["Ta", 0.9652, 0.1681, 0.5416], ["Sc", 0.3145, 0.8533, 0.5587], ["O", 0.5179, 0.8852, 0.8727], ["O", 0.1388, 0.6701, 0.6245], ["O", 0.5219, 0.9805, 0.5637], ["Sc", 0.3938, 0.4681, 0.6915], ["Ta", 0.3707, 0.383, 0.8345], ["O", 0.2663, 0.0311, 0.73], ["O", 0.5847, 0.2027, 0.6939], ["O", 0.65, 0.6088, 0.4117], ["O", 0.7312, 0.7985, 0.8783], ["H", 0.7119, 0.6004, 0.277], ["H", 0.363, 0.3199, 0.2765], ["H", 0.7401, 0.4691, 0.2197], ["H", 0.7518, 0.1931, 0.2474], ["H", 0.7785, 0.38, 0.8758], ["H", 0.9105, 0.3662, 0.8576], ["H", 0.8886, 0.7546, 0.9023], ["H", 0.1114, 0.5774, 0.9021]]}, "structure_after_r2scan": {"lattice_angstrom": [[11.0, 0.0, 0.0], [-5.5, 9.526, 0.0], [0.0, 0.0, 22.452]], "sites_fractional": [["Mo", 0.1816, 0.6453, 0.0716], ["S", 0.8483, 0.31, 0.0019], ["S", 0.8493, 0.3127, 0.1406], ["Mo", 0.3485, 0.9787, 0.0708], ["S", 0.0167, 0.6463, 0.0012], ["S", 0.0142, 0.6448, 0.1408], ["Mo", 0.1821, 0.1456, 0.0703], ["S", 0.8515, 0.8151, 0.0017], ["S", 0.8479, 0.8115, 0.1404], ["Mo", 0.3492, 0.4796, 0.0693], ["S", 0.0155, 0.1454, 0.0013], ["S", 0.0168, 0.1463, 0.1408], ["Mo", 0.5149, 0.8122, 0.0712], ["S", 0.1809, 0.4798, 0.0008], ["S", 0.1839, 0.4786, 0.1402], ["Mo", 0.5144, 0.3109, 0.0694], ["S", 0.182, 0.9784, 0.0011], ["S", 0.1824, 0.9796, 0.1405], ["Mo", 0.682, 0.6474, 0.0692], ["S", 0.3491, 0.3114, 0.0004], ["S", 0.3488, 0.3132, 0.1387], ["Mo", 0.8496, 0.9798, 0.0715], ["S", 0.5153, 0.6485, 0.0002], ["S", 0.5153, 0.6448, 0.1397], ["Mo", 0.6815, 0.145, 0.0713], ["S", 0.3474, 0.8111, 0.0015], ["S", 0.3484, 0.8124, 0.1409], ["Mo", 0.8496, 0.479, 0.07], ["S", 0.5154, 0.1437, 0.0005], ["S", 0.5145, 0.1462, 0.1403], ["Mo", 0.0158, 0.8123, 0.0712], ["S", 0.6829, 0.479, 0.9999], ["S", 0.6802, 0.4794, 0.1365], ["Mo", 0.0161, 0.3121, 0.0709], ["S", 0.6823, 0.9787, 0.0024], ["S", 0.6819, 0.9788, 0.141], ["O", 0.6386, 0.1479, 0.434], ["O", 0.7803, 0.16, 0.5398], ["Ta", 0.3889, 0.1372, 0.6654], ["O", 0.344, 0.1548, 0.4918], ["O", 0.745, 0.4132, 0.3721], ["Sc", 0.6054, 0.9756, 0.4938], ["O", 0.2418, 0.3586, 0.7691], ["Ta", 0.6358, 0.4503, 0.4331], ["Sc", 0.7804, 0.8026, 0.4701], ["O", 0.8693, 0.4745, 0.6077], ["O", 0.0705, 0.3918, 0.5824], ["Ta", 0.3973, 0.0748, 0.4256], ["O", 0.9888, 0.7312, 0.3417], ["O", 0.3348, 0.5862, 0.8227], ["Ta", 0.023, 0.472, 0.6483], ["O", 0.1704, 0.3706, 0.3375], ["Ta", 0.6248, 0.7705, 0.3391], ["O", 0.3233, 0.9537, 0.8657], ["O", 0.0879, 0.0262, 0.8544], ["O", 0.1994, 0.4841, 0.6894], ["O", 0.1166, 0.8152, 0.7876], ["O", 0.2724, 0.1725, 0.6122], ["O", 0.5395, 0.5233, 0.8808], ["Ta", 0.8185, 0.7287, 0.6741], ["O", 0.0771, 0.1063, 0.4133], ["O", 0.0135, 0.3267, 0.4757], ["O", 0.8822, 0.2768, 0.6802], ["Ta", 0.2307, 0.0161, 0.8178], ["Sc", 0.0411, 0.1818, 0.8401], ["O", 0.3215, 0.457, 0.526], ["O", 0.6554, 0.9294, 0.2956], ["O", 0.7941, 0.6831, 0.5806], ["O", 0.0856, 0.6245, 0.5017], ["O", 0.6852, 0.1892, 0.2804], ["O", 0.7117, 0.0192, 0.7662], ["Sc", 0.9924, 0.6948, 0.5679], ["O", 0.6504, 0.0008, 0.6631], ["O", 0.9562, 0.1158, 0.6221], ["O", 0.4649, 0.457, 0.6091], ["O", 0.3727, 0.2281, 0.8254], ["O", 0.6158, 0.7691, 0.7832], ["O", 0.1521, 0.204, 0.5265], ["Sc", 0.0945, 0.7273, 0.4192], ["O", 0.7765, 0.4558, 0.4866], ["O", 0.1462, 0.8839, 0.5436], ["Sc", 0.9992, 0.9118, 0.36], ["O", 0.0104, 0.0661, 0.301], ["O", 0.7751, 0.8741, 0.6823], ["O", 0.2143, 0.3246, 0.8875], ["O", 0.4839, 0.2862, 0.3975], ["O", 0.4272, 0.6503, 0.3283], ["O", 0.5239, 0.5115, 0.7684], ["Sc", 0.6043, 0.3763, 0.7405], ["O", 0.3285, 0.6805, 0.5497], ["Sc", 0.1831, 0.8102, 0.7027], ["O", 0.4102, 0.2991, 0.7056], ["O", 0.986, 0.1098, 0.7528], ["O", 0.8659, 0.6792, 0.8748], ["Ta", 0.0289, 0.1946, 0.3566], ["O", 0.3283, 0.9426, 0.6426], ["Sc", 0.6726, 0.4621, 0.5848], ["Ta", 0.1821, 0.5151, 0.5048], ["O", 0.4931, 0.6848, 0.6635], ["Ta", 0.6858, 0.6405, 0.8258], ["O", 0.886, 0.4379, 0.8767], ["O", 0.1341, 0.6225, 0.8467], ["O", 0.8343, 0.7185, 0.7582], ["O", 0.7418, 0.4759, 0.2654], ["O", 0.8065, 0.8738, 0.3839], ["Ta", 0.165, 0.4918, 0.7767], ["Ta", 0.7025, 0.9407, 0.846], ["O", 0.6974, 0.5249, 0.6754], ["O", 0.5392, 0.4273, 0.5076], ["O", 0.2546, 0.7536, 0.3698], ["O", 0.852, 0.1011, 0.877], ["O", 0.9649, 0.8098, 0.4546], ["O", 0.3881, 0.8175, 0.747], ["O", 0.429, 0.2949, 0.2677], ["Ta", 0.5614, 0.8415, 0.7153], ["O", 0.7294, 0.4839, 0.807], ["O", 0.9043, 0.0011, 0.5063], ["O", 0.476, 0.0697, 0.3451], ["O", 0.207, 0.9674, 0.4052], ["Sc", 0.9502, 0.6179, 0.8088], ["Sc", 0.9306, 0.5436, 0.3118], ["O", 0.618, 0.7956, 0.5164], ["Ta", 0.8611, 0.0931, 0.6969], ["Sc", 0.348, 0.7938, 0.84], ["O", 0.6913, 0.6886, 0.2859], ["O", 0.0126, 0.5128, 0.3887], ["O", 0.0139, 0.3469, 0.8113], ["Sc", 0.4815, 0.6418, 0.5683], ["O", 0.1083, 0.5578, 0.28], ["O", 0.005, 0.7922, 0.6594], ["O", 0.3942, 0.9313, 0.4707], ["Sc", 0.8534, 0.3493, 0.4366], ["Ta", 0.3532, 0.3015, 0.5485], ["O", 0.0432, 0.5645, 0.7333], ["O", 0.533, 0.2498, 0.5928], ["O", 0.2554, 0.5493, 0.4306], ["Ta", 0.2287, 0.5829, 0.3443], ["Ta", 0.6457, 0.0592, 0.3535], ["O", 0.5901, 0.8961, 0.4027], ["Sc", 0.1131, 0.0113, 0.4897], ["Sc", 0.5762, 0.2934, 0.3082], ["Sc", 0.6561, 0.157, 0.6123], ["O", 0.8501, 0.1879, 0.3703], ["Ta", 0.9646, 0.1773, 0.5428], ["Sc", 0.3131, 0.8569, 0.5611], ["O", 0.533, 0.8958, 0.8782], ["O", 0.1346, 0.6684, 0.6239], ["O", 0.521, 0.9908, 0.567], ["Sc", 0.3853, 0.464, 0.6955], ["Ta", 0.3682, 0.3972, 0.8389], ["O", 0.2665, 0.0308, 0.7318], ["O", 0.5749, 0.1965, 0.6968], ["O", 0.6446, 0.6189, 0.4132], ["O", 0.7443, 0.8072, 0.8761], ["H", 0.7105, 0.6118, 0.2769], ["H", 0.3582, 0.3215, 0.2666], ["H", 0.728, 0.4782, 0.2227], ["H", 0.7485, 0.2052, 0.2478], ["H", 0.7863, 0.401, 0.8812], ["H", 0.9002, 0.3643, 0.8591], ["H", 0.9062, 0.7721, 0.8919], ["H", 0.109, 0.5617, 0.8811]]}, "definitions": "The barrier for holes is the channel's valence edge less the insulator's, and that for electrons is the insulator's conduction edge less the channel's. By our own rule, the glass's valence edge passes over one filled level for every 20 anions, which in oxides usually puts it 0.2 to 0.7 eV under the highest, and with nitrogen can put it further. Its conduction edge passes over up to as many empty levels that are spread over fewer than ten atoms.", "run_times": ["r²SCAN and HSE06 on the channel in our DFT code, 2 runs (3 to 12 atoms): 8 to 30 s each on 16 vCPUs (AMD EPYC, Intel Xeon).", "melt, quench and vibrations of the glass with PET-MAD, 6 runs (102 atoms): 1,487 to 1,581 s each on 4 vCPUs (AMD EPYC).", "r²SCAN relaxation of the glass in our DFT code, 6 runs (102 atoms): 207 to 460 s each on 16 vCPUs (AMD EPYC).", "levels of the glass in our DFT code, once with HSE06 and twice with dielectric-dependent PBE0, 6 runs (102 atoms): 228 to 411 s each on 16 vCPUs (AMD EPYC).", "melt and quench of the film with PET-MAD, 16 runs (126 atoms): 1,460 to 3,200 s each on 4 vCPUs (AMD EPYC).", "relaxation of the sheet on the film with PET-MAD and D3, 16 runs (162 atoms): 313 to 910 s each on 4 vCPUs (AMD EPYC).", "r²SCAN+rVV10 relaxation of the stack in our DFT code, 15 runs (162 atoms): 59 to 222 s each on 16 vCPUs (AMD EPYC, Intel Xeon).", "r²SCAN+rVV10 relaxation of the stack in our DFT code, with no result as it stopped with an error, 2 runs: 212 to 232 s each on 16 vCPUs (Intel Xeon)."]}